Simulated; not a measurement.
{"formula": "C2H7NO2S", "space_group": "P2_1/c", "property": "Bader charges", "method": {"name": "r²SCAN+rVV10, with Bader's analysis of the density", "program": "our DFT code", "known_error": "In our tests on over 100 crystals, our DFT code's and VASP's mean charges of an element differed by 0.01 e in the median, and by about 0.3 e at most, in perchlorates, where our DFT code's match a calculation with all the electrons."}, "notes": ["Sites are numbered by element in the order of the structure's list, and are given only where an element's atoms differ by 0.05 e or more.", "A Bader charge is not an oxidation state: in a salt it's usually smaller, and in an alloy it also counts how the atoms share the space.", "Our own script averages the atoms' charges, and gives any maximum of the density on a bond between two like atoms of a non-metal or metalloid to those atoms.", "The remaining notes are on the crystal's structure and ground state.", "In a crystal of molecules, the gap in r²SCAN+rVV10 was typically 35 to 45% narrower than by G₀W₀ in our tests."], "values": {"mean_charges_e": {"C": 0.05, "H": 0.14, "O": -1.4, "N": -1.42, "S": 3.15}, "charges_of_unlike_sites_e": {"C1": 0.31, "C2": -0.21, "H1": 0.48, "H2": 0.02, "H3": 0.07, "H4": 0.09, "H5": 0.08, "H6": 0.12, "H7": 0.12}, "mean_basin_volumes_Å3": {"C": 10.1, "H": 5.7, "O": 18.2, "N": 14.0, "S": 5.6}}, "structure": {"cell": {"a": 6.721, "b": 8.489, "c": 8.452, "beta": 105.37}, "sites": [["C", "4e", 0.1377, 0.1461, 0.3244], ["C", "4e", 0.344, 0.5237, 0.237], ["H", "4e", 0.0809, 0.686, 0.6458], ["H", "4e", 0.1089, 0.0433, 0.3931], ["H", "4e", 0.1906, 0.1053, 0.2203], ["H", "4e", 0.2256, 0.066, 0.6965], ["H", "4e", 0.2582, 0.217, 0.4044], ["H", "4e", 0.3817, 0.5808, 0.1331], ["H", "4e", 0.4818, 0.0285, 0.818], ["O", "4e", 0.1925, 0.584, 0.4818], ["O", "4e", 0.4043, 0.7097, 0.895], ["N", "4e", 0.0449, 0.7463, 0.2346], ["S", "4e", 0.2527, 0.6664, 0.3515]], "relaxed_in": "r²SCAN+rVV10", "starting_structure": "a measured one from the Crystallography Open Database"}, "ground_state": {"method": "r²SCAN+rVV10", "program": "our DFT code", "energy_above_hull_meV_per_atom": 190, "magnetic_order": "none"}, "notes_on_the_results": {"notes": ["The remaining notes are on the crystal's structure and ground state.", "Its volume ends 6% smaller than in the measured structure from which it began. The calculation leaves out thermal and zero-point expansion.", "Another structure of this formula, one from the Materials Project in space group P-1, made of separate C₂H₆O₄NS₂ and C₂H₈N groups, lies 13 meV per atom below the crystal."]}, "run_times": {"this_property": ["Our DFT code, r²SCAN+rVV10 single point with Bader charges (52 atoms, 90 k-points): 25 s on 16 vCPUs (AMD EPYC)."]}}